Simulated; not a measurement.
{"formula": "Hf2Pd3Cu4", "space_group": "C2/m", "property": "Bader charges", "method": {"name": "r²SCAN, with Bader's analysis of the density", "program": "our DFT code", "known_error": "In our tests on over 100 crystals, our DFT code's and VASP's mean charges of an element differed by 0.01 e in the median, and by about 0.3 e at most, in perchlorates, where our DFT code's match a calculation with all the electrons."}, "notes": ["Sites are numbered by element in the order of the structure's list, and are given only where an element's atoms differ by 0.05 e or more.", "A Bader charge is not an oxidation state: in a salt it's usually smaller, and in an alloy it also counts how the atoms share the space.", "Our own script averages the atoms' charges, and gives any maximum of the density on a bond between two like atoms of a non-metal or metalloid to those atoms.", "Electrons between the atoms, as in an electride, count as an atom's unless the density has a maximum there.", "The values leave out spin–orbit coupling."], "values": {"mean_charges_e": {"Hf": 1.72, "Pd": -0.8, "Cu": -0.26}, "charges_of_unlike_sites_e": {"Pd1": -0.91, "Pd2": -0.75, "Cu1": -0.17, "Cu2": -0.35}, "mean_basin_volumes_Å3": {"Hf": 12.7, "Pd": 17.6, "Cu": 13.4}}, "structure": {"cell": {"a": 8.872, "b": 3.819, "c": 8.316, "beta": 110.81}, "sites": [["Hf", "4i", 0.3325, 0, 0.773], ["Pd", "2a", 0, 0, 0], ["Pd", "4i", 0.3352, 0, 0.437], ["Cu", "4i", 0.0044, 0, 0.6682], ["Cu", "4i", 0.3332, 0, 0.1075]], "relaxed_in": "r²SCAN", "starting_structure": "a calculated one from the Alexandria database"}, "ground_state": {"method": "r²SCAN", "program": "our DFT code", "energy_above_hull_meV_per_atom": 88, "magnetic_order": "none"}, "run_times": {"this_property": ["Our DFT code, r²SCAN single point with Bader charges (9 atoms, 675 k-points): 16 s on 16 vCPUs (AMD EPYC)."]}}